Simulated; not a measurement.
{"material": "amorphous SiO₂/largely crystalline HfO₂ with an oxide layer of 50% In and 50% Th", "family": "dipole layers between amorphous silica and largely crystalline hafnia", "design": {"dopant": "Th", "codopant": "In", "share": 50}, "added_cations_1e14_per_cm2": {"In": 3.63, "Th": 3.63}, "method": "Learned potentials made this structure. NEP89 quenched the two films, and PET-MAD relaxed them, and then, with every mass set to 25 u, melted the middle of the stack at 5000 K, held it at 3200 K for 4.5 ps, cooled it to 1400 K in 9 ps and then to 100 K, and relaxed it. r²SCAN at 500 eV (PAW, Γ point, dipole correction) then relaxed it for up to 12 steps, towards 0.12 eV/Å. Atoms tagged 0 stayed where the potentials put them, and those tagged 2 moved as one body. The undoped stacks' and crystalline oxides' values were calculated beforehand in the DFT code, with the same PAW files. A threshold shift is the vacuum step of a blank, which is the same stack with a layer of HfO₂, less this stack's.", "check_against_measurements": "This method missed its check: for six elements, differences between mean shifts were 0.32 V off, where 0.25 was allowed and predicting no change gives 0.44. That supports a large change's direction, and not its size. The other quantities are unchecked. No measured shift was compared for In. No measured shift was compared for Th.", "limits": "There is no silicon channel, gate metal or fixed charge, and the layer was put at the interface by hand. The potentials have no explicit long-range electrostatics. PET-MAD's energies favour large dipoles more than r²SCAN's do, so it probably exaggerates differences between layers. The slab's free faces can set its gap. The melt's height is fixed by an assumed volume for each oxide, which the added thickness mostly repeats.", "note": "This is one small glass. Its step scatters from glass to glass by 0.6 to 1.2 V, depending on the layer, so only the mean of many is a prediction. A state's shares are as the DFT code divides it among the atoms, and another division would give other shares.", "zero_of_the_shifts": "The blank only adds HfO₂ to HfO₂, which should shift nothing, yet its vacuum step lies 0.26 ± 0.05 V from that of the stack with no layer, for an unknown cause. So the zero of these shifts is unsure by about that much, and those from the blank were mostly more negative than the measured ones. This layer's mean shift is negative from the blank and positive from the stack with no layer, so the calculation doesn't show which way it moves a threshold.", "threshold_shift_of_all_cells_V": {"mean": -0.2, "standard_error": 0.065, "cells": 126, "mean_from_the_stack_with_no_layer": 0.063}, "r2SCAN": {"vacuum_step_hafnia_less_silica_eV": -1.846, "slab_gap_eV": 3.391, "highest_filled_state_shares": {"O": 0.96, "Si": 0.03, "Hf": 0.0, "Th": 0.0, "In": 0.01}, "lowest_empty_state_shares": {"O": 0.55, "Si": 0.05, "Hf": 0.03, "Th": 0.04, "In": 0.32}, "threshold_shift_V": 0.819, "largest_force_left_eV_per_angstrom": 0.106, "dopants": {"In": {"effective_coordination_number": 4.31, "oxygen_bond_angstrom": 2.101, "share_of_its_oxygens_on_Si": 0.69, "share_of_its_oxygens_on_Hf": 0.31}, "Th": {"effective_coordination_number": 5.94, "oxygen_bond_angstrom": 2.348, "share_of_its_oxygens_on_Si": 0.46, "share_of_its_oxygens_on_Hf": 0.67}}, "Si_O_Si_bridges": 38, "oxygens_on_one_Si": 20, "O_O_bonds": 0}, "structure_from_the_learned_potentials": {"cell_angstrom": [10.5, 10.5, 29.0], "elements": "O Si O Si O O O O O O Si O Si O O O O Si O Si O O O Si O O Si O O O O Si Si Si O O Si O Si O O O O O O O Si Si Si O Si O Si Si O Si O O O O Si O Si Si O O O O O O Si O O Hf O O O O O O O Hf O O Hf O O Hf Hf Hf Hf O O O O O Hf O O O O O Hf O Hf Hf Hf O Hf O Hf Hf O O O Hf O Hf Hf O O O O Hf O O O O O O Hf O O Hf O O Hf O O Hf Hf O O O O Th O In O O O In O Th O In In O O Th Th O O O O O", "tags": "1000110001011011010110111001100111110001110011100010011110000100000001001121121222111222111222112121122121211221121121122122122221122211211222111111111111111111111111", "positions_angstrom": [[1.576, 3.476, 9.834], [8.499, 0.38, 6.292], [6.005, 5.307, 7.884], [9.253, 5.872, 6.827], [3.045, 3.59, 12.058], [6.887, 3.699, 9.805], [2.183, 1.842, 8.073], [8.112, 10.235, 7.735], [0.698, 2.908, 6.152], [6.886, 9.214, 9.636], [9.8, 2.844, 7.0], [8.535, 6.201, 10.639], [1.006, 2.067, 9.211], [5.594, 0.103, 7.266], [8.176, 3.955, 15.697], [8.612, 0.374, 11.192], [1.512, 9.627, 7.742], [8.071, 9.356, 10.766], [10.091, 1.973, 8.336], [9.487, 7.042, 9.68], [4.36, 3.635, 9.77], [7.318, 10.379, 5.28], [6.3, 1.081, 9.45], [2.912, 4.091, 10.538], [4.567, 10.063, 14.578], [7.854, 5.862, 5.995], [1.434, 7.113, 5.978], [10.435, 0.952, 13.078], [2.673, 8.219, 9.715], [1.994, 0.681, 5.712], [9.397, 4.352, 7.366], [1.991, 6.978, 10.54], [9.91, 1.332, 11.55], [10.23, 0.674, 14.651], [0.538, 4.562, 14.492], [7.541, 8.795, 12.224], [5.011, 2.874, 6.077], [5.503, 6.865, 5.777], [4.252, 7.87, 5.785], [9.362, 8.589, 10.161], [1.984, 7.323, 12.095], [0.662, 1.104, 10.486], [9.069, 6.907, 8.091], [4.816, 9.271, 5.069], [0.526, 6.62, 9.973], [2.93, 5.682, 10.328], [5.212, 5.378, 16.22], [2.5, 8.381, 8.133], [2.096, 2.129, 6.468], [8.59, 2.023, 6.27], [1.565, 8.396, 13.243], [5.71, 4.23, 5.496], [5.738, 3.947, 8.761], [2.533, 4.79, 17.011], [2.771, 1.542, 14.246], [3.538, 0.306, 13.527], [9.484, 6.863, 15.49], [1.685, 7.072, 7.597], [0.053, 6.23, 5.859], [9.991, 10.393, 5.986], [1.025, 9.971, 6.211], [6.63, 3.118, 12.355], [6.66, 10.376, 8.448], [6.28, 5.552, 6.283], [3.852, 8.416, 7.252], [5.303, 1.534, 5.195], [3.381, 3.003, 6.043], [5.571, 2.79, 7.622], [1.128, 8.597, 5.383], [0.77, 10.283, 15.512], [5.718, 0.02, 5.643], [2.946, 6.941, 5.292], [9.812, 3.536, 17.775], [7.817, 7.687, 16.838], [6.458, 9.22, 22.111], [6.462, 6.617, 19.055], [1.224, 2.576, 19.82], [6.455, 3.973, 22.112], [6.863, 9.045, 18.066], [8.208, 3.647, 23.923], [8.207, 8.898, 23.924], [4.705, 5.087, 22.406], [9.923, 1.048, 18.536], [6.988, 1.498, 17.715], [9.796, 9.72, 19.411], [9.956, 9.221, 22.108], [1.214, 1.204, 23.871], [8.206, 10.336, 22.398], [9.786, 2.979, 19.673], [3.163, 2.969, 19.996], [9.928, 4.948, 16.076], [9.959, 1.246, 21.917], [4.708, 1.204, 23.87], [2.954, 3.974, 22.113], [4.722, 0.747, 12.411], [5.019, 10.165, 20.199], [4.708, 10.334, 22.399], [3.899, 7.946, 19.486], [1.205, 3.644, 23.931], [8.67, 7.958, 20.013], [8.681, 0.337, 15.054], [6.457, 6.497, 21.921], [2.956, 7.75, 23.503], [8.662, 4.901, 20.23], [2.956, 2.498, 23.498], [6.571, 8.35, 19.842], [9.957, 2.5, 23.499], [2.228, 9.725, 17.633], [3.024, 9.786, 19.439], [1.202, 8.898, 23.925], [1.206, 5.085, 22.406], [9.9, 6.43, 19.618], [7.868, 2.532, 19.994], [2.959, 1.251, 21.911], [6.794, 1.978, 14.873], [2.801, 6.328, 19.796], [4.702, 3.645, 23.927], [6.509, 1.117, 19.585], [6.828, 3.94, 14.123], [9.96, 3.97, 22.112], [8.2, 1.208, 23.868], [1.083, 5.264, 20.359], [1.213, 6.457, 23.875], [1.205, 10.337, 22.398], [7.992, 10.299, 20.269], [2.961, 6.5, 21.918], [2.955, 9.225, 22.116], [9.956, 6.496, 21.921], [8.208, 6.456, 23.876], [9.627, 8.915, 17.604], [8.231, 2.005, 16.3], [6.455, 1.247, 21.912], [4.708, 8.894, 23.924], [6.458, 7.748, 23.503], [4.417, 5.047, 20.364], [3.164, 1.29, 18.816], [9.957, 7.753, 23.5], [1.144, 7.5, 19.111], [5.587, 4.238, 17.3], [6.455, 2.499, 23.496], [8.208, 5.086, 22.403], [4.707, 6.454, 23.88], [5.148, 2.578, 19.886], [1.175, 5.675, 16.998], [9.037, 6.198, 17.814], [6.478, 4.469, 19.275], [7.484, 8.51, 14.983], [2.049, 3.402, 13.875], [1.18, 10.053, 20.26], [3.666, 5.855, 16.53], [9.549, 2.882, 11.572], [5.532, 2.069, 10.986], [2.869, 4.5, 18.587], [0.994, 8.091, 16.502], [7.944, 5.41, 13.25], [8.709, 7.377, 13.478], [8.179, 4.342, 11.298], [10.315, 2.065, 15.573], [2.396, 3.375, 16.27], [6.618, 10.275, 13.936], [1.413, 1.423, 17.233], [10.441, 8.538, 13.266], [2.052, 7.803, 14.671], [6.316, 6.529, 16.285], [5.159, 4.728, 14.727], [2.424, 9.765, 12.943]]}, "structure_after_r2SCAN": {"cell_angstrom": [10.5, 10.5, 29.0], "elements": "O Si O Si O O O O O O Si O Si O O O O Si O Si O O O Si O O Si O O O O Si Si Si O O Si O Si O O O O O O O Si Si Si O Si O Si Si O Si O O O O Si O Si Si O O O O O O Si O O Hf O O O O O O O Hf O O Hf O O Hf Hf Hf Hf O O O O O Hf O O O O O Hf O Hf Hf Hf O Hf O Hf Hf O O O Hf O Hf Hf O O O O Hf O O O O O O Hf O O Hf O O Hf O O Hf Hf O O O O Th O In O O O In O Th O In In O O Th Th O O O O O", "tags": "1000110001011011010110111001100111110001110011100010011110000100000001001121121222111222111222112121122121211221121121122122122221122211211222111111111111111111111111", "positions_angstrom": [[1.564, 3.422, 9.862], [8.499, 0.38, 6.292], [6.005, 5.307, 7.884], [9.253, 5.872, 6.827], [3.171, 3.48, 11.974], [6.902, 3.724, 9.782], [2.183, 1.842, 8.073], [8.112, 10.235, 7.735], [0.698, 2.908, 6.152], [6.878, 9.156, 9.579], [9.8, 2.844, 7.0], [8.654, 6.144, 10.706], [1.005, 2.032, 9.192], [5.594, 0.103, 7.266], [8.253, 3.708, 15.596], [8.612, 0.293, 11.082], [1.512, 9.627, 7.742], [8.085, 9.278, 10.68], [10.091, 1.973, 8.336], [9.53, 6.985, 9.665], [4.367, 3.57, 9.716], [7.318, 10.379, 5.28], [6.302, 1.049, 9.478], [2.944, 4.027, 10.471], [4.52, 9.874, 14.516], [7.854, 5.862, 5.995], [1.434, 7.113, 5.978], [10.501, 0.768, 12.89], [2.699, 8.18, 9.705], [1.994, 0.681, 5.712], [9.397, 4.352, 7.366], [2.027, 6.885, 10.446], [9.932, 1.211, 11.415], [10.287, 0.392, 14.426], [0.527, 4.327, 14.284], [7.579, 8.674, 12.126], [5.011, 2.874, 6.077], [5.503, 6.865, 5.777], [4.252, 7.87, 5.785], [9.4, 8.535, 10.112], [2.005, 7.13, 12.009], [0.704, 0.976, 10.387], [9.069, 6.907, 8.091], [4.816, 9.271, 5.069], [0.569, 6.541, 9.873], [2.977, 5.606, 10.209], [5.277, 5.18, 16.076], [2.5, 8.381, 8.133], [2.096, 2.129, 6.468], [8.59, 2.023, 6.27], [1.608, 8.22, 13.132], [5.71, 4.23, 5.496], [5.738, 3.947, 8.761], [2.655, 4.63, 16.801], [2.733, 1.327, 14.222], [3.529, 0.113, 13.444], [9.556, 6.659, 15.32], [1.685, 7.072, 7.597], [0.053, 6.23, 5.859], [9.991, 10.393, 5.986], [1.025, 9.971, 6.211], [6.662, 2.984, 12.287], [6.66, 10.376, 8.448], [6.28, 5.552, 6.283], [3.852, 8.416, 7.252], [5.303, 1.534, 5.195], [3.381, 3.003, 6.043], [5.571, 2.79, 7.622], [1.128, 8.597, 5.383], [0.862, 10.007, 15.252], [5.718, 0.02, 5.643], [2.946, 6.941, 5.292], [10.134, 3.36, 17.597], [7.911, 7.434, 16.707], [6.7, 8.973, 21.855], [6.702, 6.424, 18.732], [1.454, 2.466, 20.042], [6.697, 3.726, 21.856], [6.986, 8.873, 17.875], [8.45, 3.4, 23.667], [8.45, 8.652, 23.668], [4.948, 4.841, 22.15], [10.35, 0.826, 18.356], [7.173, 1.298, 17.506], [10.06, 9.475, 19.172], [10.198, 8.975, 21.852], [1.456, 0.958, 23.615], [8.448, 10.089, 22.142], [10.082, 2.628, 19.437], [3.362, 2.749, 19.755], [10.002, 4.725, 15.915], [10.202, 1.0, 21.66], [4.95, 0.958, 23.614], [3.196, 3.728, 21.857], [4.679, 0.623, 12.359], [5.226, 9.942, 19.955], [4.95, 10.088, 22.142], [4.038, 7.756, 19.214], [1.447, 3.398, 23.675], [8.865, 7.722, 19.785], [8.746, 0.073, 14.816], [6.699, 6.251, 21.665], [3.198, 7.504, 23.246], [8.838, 4.682, 20.023], [3.198, 2.251, 23.242], [6.785, 8.116, 19.63], [10.199, 2.254, 23.243], [2.422, 9.507, 17.338], [3.226, 9.616, 19.146], [1.444, 8.651, 23.669], [1.449, 4.839, 22.149], [10.088, 6.183, 19.402], [8.117, 2.292, 19.741], [3.201, 1.004, 21.654], [6.858, 1.754, 14.705], [3.024, 6.105, 19.535], [4.944, 3.398, 23.67], [6.742, 0.878, 19.378], [6.842, 3.769, 14.056], [10.202, 3.723, 21.856], [8.442, 0.961, 23.612], [1.317, 5.141, 20.115], [1.455, 6.211, 23.618], [1.448, 10.091, 22.141], [8.262, 10.074, 20.016], [3.203, 6.254, 21.662], [3.197, 8.979, 21.86], [10.198, 6.25, 21.665], [8.451, 6.21, 23.62], [9.713, 8.738, 17.369], [8.344, 1.749, 16.049], [6.697, 1.001, 21.656], [4.95, 8.648, 23.668], [6.7, 7.502, 23.247], [4.625, 4.838, 20.068], [3.252, 1.141, 18.51], [10.199, 7.506, 23.244], [1.242, 7.341, 18.814], [5.637, 4.02, 17.14], [6.697, 2.253, 23.24], [8.451, 4.84, 22.147], [4.949, 6.208, 23.624], [5.374, 2.336, 19.659], [1.286, 5.471, 16.746], [9.178, 5.948, 17.612], [6.726, 4.221, 19.029], [7.508, 8.288, 14.864], [2.147, 3.283, 13.742], [1.445, 9.795, 20.034], [3.79, 5.764, 16.483], [9.597, 2.765, 11.442], [5.449, 2.006, 10.986], [2.936, 4.218, 18.346], [1.064, 7.841, 16.316], [7.958, 5.234, 13.195], [8.752, 7.196, 13.338], [8.22, 4.237, 11.26], [10.41, 1.771, 15.376], [2.614, 3.288, 15.927], [6.603, 10.03, 13.849], [1.779, 1.149, 16.689], [10.488, 8.376, 13.182], [2.174, 7.595, 14.509], [6.472, 6.227, 16.034], [5.115, 4.5, 14.598], [2.437, 9.599, 12.797]]}, "run_times": ["melt and quench of 2 cells with the learned potential PET-MAD, 64 runs (166 atoms): 2,127 to 7,478 s each on 4 vCPUs (AMD EPYC, Intel Xeon).", "r²SCAN relaxation, 128 runs (166 atoms): 109 to 1,569 s each on 16 vCPUs (AMD EPYC, Intel Xeon).", "HSE06 single point, 4 runs (166 atoms): 486 to 1,029 s each on 16 vCPUs (AMD EPYC, Intel Xeon)."]}